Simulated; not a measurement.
{"formula": "La4Cu6MnS10", "space_group": "P-1", "property": "phonon spectrum", "method": {"name": "harmonic phonons by finite displacements in r²SCAN", "program": "The DFT code for the forces and phonopy 4.13 for the interpolation, with our own scripts for the force constants and sums", "known_error": "In our tests of r²SCAN on magnetic insulators, mostly with a U, the highest optical frequency at Γ, without any longitudinal shift, was typically 1% from the measured one and at worst 35% (17 crystals), and the entropy, which lacks the spins' part, up to 22% too low (4)."}, "notes": ["The force constants are from frozen waves at 8 distinct wavevectors, on a superlattice that is at least 13 Å across.", "The LO–TO splitting is from Born charges and ε∞ found by perturbation theory with PBEsol+U, on the crystal as relaxed in PBEsol+U, with a U of 3.9 eV on Mn, so the longitudinal modes and the highest frequency are less sure than the rest.", "The optical frequencies at Γ are without the shift of the longitudinal modes.", "The sums over the modes are given whether or not the crystal survives to each temperature, and leave out anharmonicity, thermal expansion and the spins' part.", "An instability between the calculated wavevectors could be missed, as could a weak one to a uniform strain.", "The Debye temperature is that of a Debye spectrum with the same mean frequency, and can lie far from the usual one, which rests on the sound waves.", "The dispersion's lines are in the reciprocal axes of the conventional cell, and run from Γ up to the wave that doubles the primitive cell. A point with * is interpolated, which is least sure for the lowest branches, and can make a real mode imaginary. At ζ = 0 the longitudinal modes have their shift for that direction.", "Wavevectors q are in the reciprocal axes of the conventional cell.", "The remaining notes are on the crystal's structure and ground state.", "r²SCAN can choose the wrong magnetic order, or give one to a crystal that really has none."], "caution": "The crystal's structure or ground state is in some doubt; see the notes after the results.", "structure": {"cell": {"a": 6.604, "b": 7.301, "c": 8.822, "alpha": 83.56, "beta": 74.3, "gamma": 89.86}, "sites": [["La", "2i", 0.2234, 0.426, 0.6722], ["La", "2i", 0.4421, 0.0899, 0.2523], ["Cu", "2i", 0.057, 0.8391, 0.5492], ["Cu", "2i", 0.1671, 0.4041, 0.0734], ["Cu", "2i", 0.2764, 0.7039, 0.1543], ["Mn", "1a", 0, 0, 0], ["S", "2i", 0.0293, 0.9142, 0.283], ["S", "2i", 0.1802, 0.4069, 0.3315], ["S", "2i", 0.1804, 0.6924, 0.9187], ["S", "2i", 0.372, 0.2056, 0.9258], ["S", "2i", 0.41, 0.7707, 0.4997]], "relaxed_in": "r²SCAN", "starting_structure": "a measured one from the Crystallography Open Database"}, "values": {"has_imaginary_modes": false, "highest_frequency_cm-1": 341, "optical_frequencies_at_gamma_cm-1": [54, 61, 67, 70, 73, 74, 75, 80, 84, 88, 90, 92, 93, 95, 97, 98, 104, 105, 111, 112, 115, 118, 120, 129, 133, 139, 139, 140, 145, 160, 174, 178, 190, 196, 197, 200, 207, 213, 216, 221, 222, 225, 229, 234, 240, 244, 251, 256, 261, 264, 272, 274, 279, 280, 289, 294, 303, 306, 335, 338], "highest_longitudinal_frequency_at_gamma_cm-1": 339, "frequencies_at_zone_boundary_cm-1": {"q = (0, 0, 1/2)": [43, 46, 48, 54, 63, 64, 69, 74, 75, 78, 81, 83, 88, 89, 91, 93, 94, 96, 100, 102, 104, 106, 108, 114, 114, 119, 125, 131, 135, 142, 144, 154, 155, 176, 178, 190, 197, 200, 206, 210, 215, 218, 223, 224, 225, 232, 237, 245, 251, 255, 259, 266, 269, 273, 279, 280, 288, 290, 293, 303, 305, 337, 338], "q = (1/2, 0, 0)": [46, 50, 54, 56, 62, 64, 67, 71, 72, 76, 81, 83, 90, 92, 92, 96, 97, 97, 102, 102, 104, 108, 108, 112, 116, 122, 122, 131, 135, 137, 145, 148, 153, 176, 180, 196, 199, 202, 205, 212, 213, 217, 218, 222, 231, 234, 237, 246, 248, 251, 253, 256, 261, 269, 278, 280, 281, 293, 301, 302, 306, 333, 340], "q = (1/2, 0, 1/2)": [50, 51, 60, 62, 62, 71, 71, 73, 73, 80, 81, 82, 84, 87, 88, 96, 97, 100, 104, 105, 107, 107, 110, 112, 114, 116, 128, 130, 134, 137, 138, 149, 154, 172, 187, 188, 195, 200, 210, 213, 213, 217, 218, 222, 232, 235, 243, 244, 246, 252, 255, 258, 259, 266, 276, 284, 288, 290, 296, 306, 307, 333, 338], "q = (0, 1/2, 0)": [50, 54, 56, 57, 62, 62, 68, 73, 75, 78, 82, 88, 89, 91, 93, 95, 96, 98, 100, 105, 106, 107, 111, 113, 115, 120, 125, 130, 133, 140, 143, 144, 148, 180, 189, 196, 197, 202, 208, 214, 216, 219, 222, 223, 229, 236, 240, 243, 245, 254, 256, 261, 268, 269, 275, 278, 286, 291, 291, 307, 311, 336, 339], "q = (1/2, 1/2, 0)": [52, 54, 56, 61, 62, 67, 68, 69, 72, 73, 75, 77, 85, 86, 90, 91, 95, 98, 98, 103, 106, 107, 113, 118, 128, 129, 130, 134, 137, 140, 142, 146, 151, 182, 185, 199, 199, 202, 206, 208, 213, 224, 227, 230, 232, 232, 236, 239, 248, 250, 255, 258, 259, 270, 272, 272, 279, 294, 296, 304, 308, 333, 337], "q = (0, 1/2, 1/2)": [53, 59, 60, 62, 64, 66, 71, 73, 74, 75, 80, 81, 83, 86, 89, 94, 94, 101, 101, 104, 108, 113, 114, 115, 117, 120, 124, 133, 134, 137, 143, 144, 150, 178, 187, 192, 198, 204, 205, 213, 218, 219, 220, 225, 227, 231, 240, 244, 246, 250, 256, 261, 264, 265, 277, 285, 287, 288, 297, 299, 315, 336, 338], "q = (1/2, 1/2, 1/2)": [55, 57, 58, 62, 64, 66, 68, 70, 71, 75, 77, 80, 84, 89, 91, 94, 95, 97, 99, 102, 105, 110, 111, 115, 120, 127, 128, 130, 135, 141, 147, 148, 152, 175, 187, 196, 201, 203, 209, 211, 218, 219, 227, 229, 231, 236, 237, 245, 247, 249, 250, 252, 259, 260, 278, 280, 285, 288, 299, 302, 310, 333, 336]}, "dispersion_cm-1": {"(ζ, 0, 0)": {"ζ = 0": [0, 0, 0, 54, 63, 69, 70, 73, 74, 76, 80, 84, 88, 90, 92, 93, 95, 97, 98, 105, 109, 111, 115, 115, 119, 120, 129, 134, 139, 139, 141, 145, 160, 174, 178, 190, 197, 199, 204, 213, 216, 221, 222, 223, 229, 234, 238, 241, 244, 254, 256, 261, 272, 272, 274, 280, 287, 289, 294, 303, 306, 336, 338], "ζ = 1/4*": [29, 35, 50, 57, 59, 67, 69, 70, 73, 74, 79, 83, 90, 91, 92, 94, 96, 97, 99, 104, 107, 110, 112, 113, 117, 120, 128, 133, 137, 137, 142, 150, 155, 174, 180, 192, 196, 201, 208, 212, 214, 218, 222, 224, 229, 229, 239, 244, 247, 252, 256, 260, 264, 271, 278, 279, 282, 292, 299, 302, 306, 335, 339], "ζ = 1/2": [46, 50, 54, 56, 62, 64, 67, 71, 72, 76, 81, 83, 90, 92, 92, 96, 97, 97, 102, 102, 104, 108, 108, 112, 116, 122, 122, 131, 135, 137, 145, 148, 153, 176, 180, 196, 199, 202, 205, 212, 213, 217, 218, 222, 231, 234, 237, 246, 248, 251, 253, 256, 261, 269, 278, 280, 281, 293, 301, 302, 306, 333, 340]}, "(0, ζ, 0)": {"ζ = 0": [0, 0, 0, 54, 61, 67, 70, 73, 74, 76, 80, 84, 88, 90, 92, 93, 95, 97, 98, 105, 105, 111, 112, 115, 119, 120, 129, 133, 139, 139, 141, 145, 161, 178, 187, 193, 197, 200, 205, 212, 213, 216, 222, 224, 229, 234, 239, 244, 246, 256, 260, 264, 269, 272, 277, 280, 280, 289, 294, 303, 306, 337, 338], "ζ = 1/4*": [31, 33, 53, 58, 59, 67, 69, 73, 74, 75, 82, 84, 86, 88, 91, 93, 95, 97, 99, 102, 105, 110, 111, 114, 117, 124, 128, 133, 135, 140, 142, 145, 154, 178, 191, 193, 197, 201, 206, 212, 217, 218, 221, 224, 229, 232, 241, 243, 246, 255, 258, 263, 268, 271, 275, 278, 284, 289, 294, 305, 308, 337, 339], "ζ = 1/2": [50, 54, 56, 57, 62, 62, 68, 73, 75, 78, 82, 88, 89, 91, 93, 95, 96, 98, 100, 105, 106, 107, 111, 113, 115, 120, 125, 130, 133, 140, 143, 144, 148, 180, 189, 196, 197, 202, 208, 214, 216, 219, 222, 223, 229, 236, 240, 243, 245, 254, 256, 261, 268, 269, 275, 278, 286, 291, 291, 307, 311, 336, 339]}, "(0, 0, ζ)": {"ζ = 0": [0, 0, 0, 54, 61, 67, 70, 74, 74, 76, 80, 84, 88, 90, 92, 93, 95, 97, 98, 105, 105, 111, 113, 115, 119, 120, 129, 135, 139, 139, 141, 145, 160, 175, 178, 193, 197, 198, 207, 213, 216, 221, 222, 224, 229, 234, 236, 244, 245, 256, 260, 264, 269, 272, 275, 279, 280, 289, 294, 303, 307, 336, 338], "ζ = 1/4*": [24, 28, 47, 53, 63, 65, 68, 72, 74, 76, 78, 84, 87, 90, 91, 94, 94, 97, 101, 104, 105, 108, 112, 115, 120, 121, 126, 129, 136, 141, 143, 148, 159, 175, 179, 190, 198, 200, 206, 211, 215, 219, 223, 224, 227, 233, 236, 243, 248, 254, 264, 265, 267, 272, 277, 278, 287, 288, 293, 302, 306, 336, 338], "ζ = 1/2": [43, 46, 48, 54, 63, 64, 69, 74, 75, 78, 81, 83, 88, 89, 91, 93, 94, 96, 100, 102, 104, 106, 108, 114, 114, 119, 125, 131, 135, 142, 144, 154, 155, 176, 178, 190, 197, 200, 206, 210, 215, 218, 223, 224, 225, 232, 237, 245, 251, 255, 259, 266, 269, 273, 279, 280, 288, 290, 293, 303, 305, 337, 338]}}, "density_of_states": {"bin_width_cm-1": 20, "percent_of_modes": [0, 1, 5, 11, 12, 10, 7, 5, 2, 5, 8, 8, 8, 6, 5, 3, 3, 0]}, "mean_frequency_cm-1": 169, "mean_frequency_by_element_cm-1": {"La": 108, "Cu": 113, "Mn": 110, "S": 233}, "debye_temperature_of_the_mean_frequency_K": 324, "widest_gap_cm-1": 18, "branch_groups": [{"branches": 33, "range_cm-1": [0, 161], "kinetic_energy_percent": {"Cu": 48, "La": 34}}, {"branches": 28, "range_cm-1": [172, 315], "kinetic_energy_percent": {"S": 89}}, {"branches": 2, "range_cm-1": [333, 341], "kinetic_energy_percent": {"S": 91}}], "zero_point_energy_meV_per_atom": 31.5, "vibrational_free_energy_meV_per_atom": {"50 K": 31, "100 K": 27, "200 K": 7, "298 K": -24, "600 K": -161, "1000 K": -401}, "vibrational_entropy_J_per_K_mol_atoms": {"50 K": 4.1, "100 K": 12.2, "200 K": 25.4, "298 K": 34.4, "600 K": 51.2, "1000 K": 63.8}, "isochoric_heat_capacity_J_per_K_mol_atoms": {"50 K": 7.9, "100 K": 15.7, "200 K": 21.6, "298 K": 23.3, "600 K": 24.5, "1000 K": 24.8}, "isochoric_specific_heat_at_298_K_J_per_g_K": 0.373, "mean_on_site_force_constant_N_per_m": {"La": 113, "Cu": 59, "Mn": 47, "S": 110}, "rms_displacement_along_one_axis_at_298_K_Å": {"La": 0.087, "Cu": 0.124, "Mn": 0.137, "S": 0.09}, "rms_displacement_along_one_axis_at_0_K_Å": {"La": 0.036, "Cu": 0.053, "Mn": 0.058, "S": 0.051}, "rms_displacement_by_axis_at_298_K_Å": {"La": {"a": 0.089, "b": 0.08, "c": 0.092}, "Cu": {"a": 0.121, "b": 0.127, "c": 0.127}, "Mn": {"a": 0.162, "b": 0.137, "c": 0.109}, "S": {"a": 0.094, "b": 0.088, "c": 0.088}}}, "ground_state": {"method": "r²SCAN", "program": "dft", "energy_above_hull_meV_per_atom": 6, "magnetic_order": "antiferromagnetic"}, "notes_on_the_results": {"notes": ["The zone's boundary is listed only where a wave doubles the cell. The softest mode there has 45% of its kinetic energy on Cu, 39% on La and 16% on S. Cu moves furthest.", "The forces are those of its calculated antiferromagnetic order at 0 K.", "The remaining notes are on the crystal's structure and ground state.", "Without a U, the gap in r²SCAN of a compound with moments on an open d shell can be several times too narrow."]}, "run_times": {"this_property": ["r²SCAN single point, 298 runs (spin-polarised): from 89 s (42 atoms, 48 k-points) to 9.7 min (84 atoms, 24 k-points) on 16 vCPUs, summing to 17 h.", "PBEsol+U single point, 2 runs (42 atoms, spin-polarised): 18 s (18 k-points) and 68 s (60 k-points) on 16 vCPUs (AMD EPYC).", "PBEsol+U relaxation (42 atoms, 18 k-points, spin-polarised, 6 steps): 62 s on 16 vCPUs (AMD EPYC).", "PBEsol+U single point with band energies, 3 runs (42 atoms, 60 k-points, spin-polarised): from 2.3 min (bands at 45 k-points) to 3.2 min (bands at 44 k-points) on 16 vCPUs (AMD EPYC), summing to 8.8 min.", "PBEsol+U DFPT permittivity and Born charges with their ground state (42 atoms, 3×3×3 k-mesh, spin-polarised): 75 min on 32 vCPUs (Intel Xeon).", "phonopy, phonon spectrum and thermal properties from given force constants (21 atoms): 8 s on 4 vCPUs (AMD EPYC).", "phonopy, phonon density of states from given force constants (21 atoms): 3 s on 4 vCPUs (AMD EPYC).", "phonopy, phonon dispersion from given force constants (21 atoms): 3 s on 4 vCPUs (AMD EPYC).", "Together these used 322 vCPU-hours."]}}